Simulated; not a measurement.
{"formula": "La6CuZn5", "space_group": "Immm", "property": "optical response and colour of a metal", "method": {"name": "r²SCAN", "program": "dft", "known_error": "In our tests on 21 metals, its reflectance near 633 nm missed the measured one by 4 percentage points in the median, but by 19 to 28 in copper, TiN and AuAl₂, and in an earlier test by 38 in VN."}, "notes": ["The spectrum is that of independent particles, without local fields or spin–orbit coupling. The free electrons' damping isn't calculated, but taken as 0.1 eV. The transitions between bands are smeared by 0.1 eV, and their lifetimes, which would smooth peaks and dips, are left out.", "A reflectance is a flat surface's at normal incidence, and the colour is that of its mirror reflection in daylight. They and ε are means over polarisations. The film is free-standing and has that mean ε, and the sunlight is AM1.5G. The sphere is far smaller than the wavelength, and a value for a range is a mean over photon energy. The dip is the lowest clear local minimum from 390 to 750 nm, and its place is only rough.", "r²SCAN misplaces the f levels of La, so the transitions from or to them are unreliable.", "The lowest plasmon is taken as the first energy at which ε₁ rises through zero with an ε₂ under 2, or under 5 if that zero is sharp. The strongest peak of energy loss can lie far higher. Over 8 eV ε₁ often grazes zero, so the plasmon can be many eV wide, and another zero could have counted. Its energy hasn't been tested against measurement."], "values": {"unscreened_plasma_energy_of_free_electrons_eV": 3.67, "least_unscreened_plasma_energy_over_polarisations_eV": 3.46, "polarisation_of_plasmon_and_onset": "along a", "lowest_plasmon_eV": 11.71, "interband_onset_eV": null, "reflectance_percent": {"450 nm": 63, "550 nm": 62, "633 nm": 57, "650 nm": 57}, "permittivity_at_633_nm": {"ε1": -3.2, "ε2": 20}, "dip_in_reflectance": {"wavelength_nm": 650, "reflectance_percent": 57}, "interband_ε2": {"0.5 eV": 44, "0.75 eV": 27, "1 eV": 26, "1.25 eV": 31, "1.5 eV": 28, "2 eV": 21, "3 eV": 8.1, "5 eV": 7.0}, "plasmonic_quality_−ε1/ε2_at_633_nm": 0.16, "colour_CIELAB": {"L*": 83, "a*": -4, "b*": -1, "C*": 4}, "sunlight_absorbed_by_an_opaque_piece_percent": 37, "daylight_through_a_10_nm_film_percent": 22, "width_of_hyperbolic_range_eV": 0.0, "absorption_of_a_small_sphere_in_water_um2_per_um3": {"400 to 700 nm": 20, "700 to 1350 nm": 5.3}, "mean_interband_ε2_from_800_to_2500_nm": 29}, "structure": {"cell": {"a": 5.278, "b": 7.492, "c": 15.831}, "sites": [["La", "4g", 0, 0.2436, 0], ["La", "8l", 0, 0.2543, 0.3365], ["Cu", "2b", 0, 0.5, 0.5], ["Zn", "2c", 0.5, 0.5, 0], ["Zn", "4i", 0, 0, 0.1749], ["Zn", "4j", 0.5, 0, 0.3316]], "relaxed_in": "r²SCAN", "starting_structure": "a calculated one from the Alexandria database"}, "ground_state": {"method": "r²SCAN", "program": "dft", "energy_above_hull_meV_per_atom": 12, "magnetic_order": "none"}, "notes_on_the_results": {"notes": ["The free electrons' plasma energy is 3.67 eV (3.9 along a, 3.5 along b and 3.7 along c). The plasmon is given for light polarised along a, where the crystal conducts best. That polarisation's ε₁ first rises through zero at 1.15 eV, but with an ε₂ of 29 that is too damped to count as a plasmon. The lowest zero that is sharp, or has little loss, is the plasmon at 11.71 eV.", "For light polarised along a, the ε₂ of the transitions between bands is already over 1 at 0.3 eV, the lowest energy that is looked at, so no onset is given. A clear window, in which it stays under 1 just above the plasmon, is looked for only where the plasmon lies under 5 eV.", "The absorption of a small sphere of it in water has no strong, clear peak between 0.5 and 5 eV, but rises to 72 μm² per μm³ by 5 eV. The sphere's plasmon needs ε₁ near −3.5 and a small ε₂.", "From 1.15 eV to 1.23 eV, ε₁ is negative for one polarisation and positive for another. But to count as hyperbolic it has to be larger in size than ε₂ in both, and no such range is 0.05 eV wide. Within that stretch it comes nearest at 1.20 eV, where ε is 0.35 + 30i along a, −0.06 + 30i along b and −0.59 + 30i along c."]}, "run_times": {"this_property": ["r²SCAN single point with independent-particle optics (12 atoms, 192 k-points, 96-point k-mesh for the optics, 233 bands, k·p interpolation between the k-points): 8.9 min on 4 vCPUs (AMD EPYC)."]}}